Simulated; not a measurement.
{"subject": "A step of wet etching: the Ge–Si bond of GeH₂(SiH₃)–SiH₃, attacked in water by H₂O₂ with NH₃, as an oxidant, with 3 further water molecules", "context": "The cluster is a free molecule that stands for one site of SiGe, with no lattice to hold it. The etchant is met in the SC-1 clean. Clusters and etchants are crossed systematically, so this needn't be a workable etch, and one step's rate isn't a film's etch rate.", "cluster_smiles": "[SiH3][GeH2:1][SiH3:2]", "etchant_smiles": "[OH:3][OH:4].N", "numbered_atoms": "1 is the centre, 2 leaves it, and 3 or an atom like it attacks, and parts from 4. Protons on N, O, S and halogens are free to move, so the names are of the starting forms.", "total_charge": 0, "method": {"search": "A learned potential (OrbMol-v2), with a correction for the solvent that we fitted to DFT, searched at random for the complexes, intermediates and saddles, with protons passing directly or by way of the other molecules. It kept only paths on which the named etchant breaks the named bond, though a water may bind the centre too, and which leave the cluster's other bonds whole. So an attack by another of the molecules, on another bond or on a capping group may be faster. Most of that search ran on a quicker network that we taught to copy the potential, which then refined the lowest. All structures are closed shells, so no path by way of radicals, or of the solid's own electrons and holes, was searched.", "structures_and_vibrations": "B3LYP-D4 in PySCF, in a C-PCM continuum of water with SMD's radii (but at least 2 Å for metals), then converged the lowest candidates, followed each saddle downhill to both its ends by relaxations in short steps, and gave the vibrations, by differences of its forces. Its basis is def2-SVP on H to F, and def2-TZVP on heavier atoms without the main groups' f functions, with diffuse functions on N, chalcogens and halogens. Every structure, vibration and energy here is from DFT or beyond. ", "energies": "Final energies are single points by PySCF, in the def2-TZVPD basis with density fitting, in SMD's continuum of water at 25 °C, with SMD18's radii for Br and I and at least 2 Å for each metal. Elements past Kr have def2's scalar-relativistic core potentials, and there is no other relativity, no spin–orbit coupling and no counterpoise correction. The second continuum is C-PCM, with 1.2 times the van der Waals radii (1.32 Å for H, and at least 2.4 Å for metals) and no surface tensions. The values in a vacuum are on the same structures. There most ions with two or more negative charges don't bind their last electrons, which only the basis holds in. CCSD(T) is a composite estimate of its basis limit in a vacuum, with ωB97M-V's solvation energy added: Hartree–Fock in quadruple zeta, MP2's correlation extrapolated from triple and quadruple zeta (both by PySCF), and Psi4's DLPNO-CCSD(T) less its local MP2 in triple zeta, with its normal cut-offs, but for a tight one on pairs and looser ones on triples. The bases are jun-cc-pV(n+d)Z for H, B to F and Al to Cl, cc-pwCVnZ for the d block, and aug-cc-pwCVnZ less its highest diffuse shell for the heavier p block, with core potentials from Cu on. The d block's outer cores and the heavier p block's d shells are correlated, and other cores are frozen. On 14 small reactions of ours, the local approximation was 0.014 eV (0.6% of their mean size) from canonical CCSD(T) on average, and at most 0.04 eV (3%), and bound every complex a little too weakly.", "charges_and_bond_orders": "Charges, Wiberg's bond orders (both in intrinsic atomic orbitals) and frontier levels are ωB97M-V's in SMD. Atoms are numbered by their lines in that point's own structure, and angles are in degrees.", "free_energies": "A free energy adds to each method's energy the zero-point and thermal terms of a rigid rotor and harmonic oscillator, with Grimme's free-rotor entropy for soft modes, at 1 mol/L. Each state is the lowest arrangement that was found for it, with no symmetry number or entropy of conformers, so values are for one bond. Changes of conformer and of hydrogen bonds, the moves of protons away from an intermediate's centre or within the reactants' and products' complexes, and a metal's uptake of water are all taken to be fast.", "barriers_and_rates": "The barrier is the largest rise in free energy along the path, from the separate reactants, their complex, or any intermediate that is reached before that rise's top. B3LYP-D4, with estimated thermal terms, judges which minima off the path are so reached. But where such a minimum seemed deep enough to raise the barrier, and its way in lay within about 30 kJ/mol of that top, ωB97M-V at 25 °C settles it for all methods. Every method's barrier is along the path that is lowest by ωB97M-V, which needn't be its own lowest. Rates are Eyring's, with no tunnelling or recrossing. The continuum is that of pure water at 25 °C at every temperature, which is a rough stand-in for a hot or concentrated bath, and its own entropy is counted in the energy. Bringing molecules together costs a gas's entropy here, so a barrier from the separate reactants probably grows too fast with temperature, by roughly 15 kJ/mol in 100 K, and these rates give no reliable activation energy."}, "known_errors": "These calculations missed their check against measurements, in every method. On 31 measured rates of molecules in water, ωB97M-V's barriers are 13 kJ/mol (17%) off on average, which is over a hundredfold in rate. It orders 49 of 53 clearly different pairs of molecules' rates rightly, but its differences are about as far off as the measured ones are large. Against 19 etch rates of Si, Ge and their compounds, each taken as one site's barrier, it's 27 kJ/mol (30%) off, and orders only 16 of 21 clear pairs rightly, so it doesn't predict selectivities. Its 22 activation energies are 30 kJ/mol (51%) too low on average. No molecule tested an oxidation, fluoride's attack on Si, or any bond of Si or Ge but Si–O, and nothing tested HfO₂, ZrO₂, a low-k film or any III–V compound but AlN. For bonds of Ge, ωB97M-V rightly makes SiGe slower than Si in TMAH, but with a barrier 40 kJ/mol (46%) too high. That of Ge in H₂O₂ is 57 (83%) too high, which wrongly makes it slower than Si there, though it really etches far faster. In our oxidations by peroxides, ωB97M-V is on average 14 kJ/mol (about 12% of the barrier) above CCSD(T) at 100 highest saddles whose O–O is over 1.7 Å, by up to 49, but on average level with it at 292 shorter ones. So a barrier with a long O–O is probably too high, and its choice between two mechanisms with unlike O–O lengths is unreliable. The products' complex is the lowest oxidised form that was found, which may lie further steps beyond the last saddle. In our own tests, three new searches in place of the one, with an earlier and less thorough way of following them up, moved 102 barriers by 4 kJ/mol (6%) on average, 13 of them by over 10, and by at most 26. Converging and vibrating the structures again in a triple-zeta basis on every atom moved 21 smaller cases' barriers by 1.2 kJ/mol (1.4%) on average, and by at most 4. The forces leave out the grid's response. Adding it, on a finer grid, moved 34 structures' free energies by 0.3 kJ/mol on average (0.4% of a typical barrier), and by at most 3.", "separate_reactants": {"about": "The zero of every level is the cluster alone at 1 mol/L, and the etchant together with its waters at 1 mol/L, each in the continuum. That leaves out the coming together of NH₃ and H₂O₂ from a dilute bath, whose free energy is +3 kJ/mol by ωB97M-V at 1 mol/L, from three waters round each.", "cluster": {"centre": "Ge2", "centre's_charge": 0.05, "centre's_neighbours": [{"atoms": "Ge2–Si3", "group": "SiH₃, which leaves", "length_ang": 2.391, "bond_order": 1.0, "charge": 0.44}, {"atoms": "Ge2–Si1", "group": "SiH₃", "length_ang": 2.391, "bond_order": 1.0, "charge": 0.44, "angle_from_the_leaving_atom": 111}, {"atoms": "Ge2–H7", "group": "H", "length_ang": 1.545, "bond_order": 0.97, "charge": -0.07, "angle_from_the_leaving_atom": 109}, {"atoms": "Ge2–H8", "group": "H", "length_ang": 1.545, "bond_order": 0.97, "charge": -0.07, "angle_from_the_leaving_atom": 109}], "highest_filled_eV": -9.633, "lowest_empty_eV": 1.108}, "etchant_with_its_waters": {"molecules": "H₂O₂ + NH₃ + 3 H₂O", "highest_filled_eV": -10.094}}, "mechanism": "oxidation in several steps", "lowest_path_found": [{"point": "the reactants' complex", "molecules": "GeSi₂H₈ + H₂O₂ + NH₃ + 3 H₂O", "free_energy_at_25_C_kJ_per_mol": {"ωB97M-V": 29.1, "PBE0-D3(BJ)": 27.2, "r²SCAN-D4": 29.3, "LC-ωPBE-D3(BJ)": 27.9, "ωB97M-V in C-PCM": 42.0}, "energy_without_thermal_terms_by_ωB97M-V_kJ_per_mol": -25.3, "centre": "Ge2", "centre's_charge": 0.05, "centre's_neighbours": [{"atoms": "Ge2–Si3", "group": "SiH₃, which leaves", "length_ang": 2.392, "bond_order": 1.0, "charge": 0.44}, {"atoms": "Ge2–Si1", "group": "SiH₃", "length_ang": 2.391, "bond_order": 1.0, "charge": 0.43, "angle_from_the_leaving_atom": 112}, {"atoms": "Ge2–H13", "group": "H", "length_ang": 1.544, "bond_order": 0.96, "charge": -0.08, "angle_from_the_leaving_atom": 110}, {"atoms": "Ge2–H14", "group": "H", "length_ang": 1.546, "bond_order": 0.97, "charge": -0.07, "angle_from_the_leaving_atom": 109}]}, {"point": "saddle 1", "what": "Between the two ends of its descents, Si3–O5 forms.", "unstable_mode_per_cm": "75i", "that_mode_mostly_changes": ["Si3–O5"], "free_energy_at_25_C_kJ_per_mol": {"ωB97M-V": 57.7, "PBE0-D3(BJ)": 59.1, "r²SCAN-D4": 52.9, "LC-ωPBE-D3(BJ)": 60.3, "ωB97M-V in C-PCM": 64.2}, "energy_without_thermal_terms_by_ωB97M-V_kJ_per_mol": -3.1, "centre": "Ge2", "centre's_charge": 0.03, "centre's_neighbours": [{"atoms": "Ge2–Si3", "group": "SiH₃(O), which leaves", "length_ang": 2.394, "bond_order": 0.97, "charge": 0.49}, {"atoms": "Ge2–Si1", "group": "SiH₃", "length_ang": 2.392, "bond_order": 1.01, "charge": 0.43, "angle_from_the_leaving_atom": 110}, {"atoms": "Ge2–H13", "group": "H", "length_ang": 1.546, "bond_order": 0.96, "charge": -0.08, "angle_from_the_leaving_atom": 114}, {"atoms": "Ge2–H14", "group": "H", "length_ang": 1.55, "bond_order": 0.96, "charge": -0.08, "angle_from_the_leaving_atom": 110}], "other_changing_bonds": [{"atoms": "Si3–O5", "length_ang": 2.348, "bond_order": 0.15}]}, {"point": "intermediate 1", "what": "an intermediate with the bond whole", "molecules": "GeSi₂H₉O₂⁻ + NH₄⁺ + 3 H₂O", "free_energy_at_25_C_kJ_per_mol": {"ωB97M-V": 49.5, "PBE0-D3(BJ)": 49.9, "r²SCAN-D4": 42.3, "LC-ωPBE-D3(BJ)": 55.3, "ωB97M-V in C-PCM": 55.5}, "energy_without_thermal_terms_by_ωB97M-V_kJ_per_mol": -15.6, "centre": "Ge2", "centre's_charge": -0.01, "centre's_neighbours": [{"atoms": "Ge2–Si3", "group": "SiH₃(O), which leaves", "length_ang": 2.423, "bond_order": 0.9, "charge": 0.58}, {"atoms": "Ge2–Si1", "group": "SiH₃", "length_ang": 2.394, "bond_order": 1.01, "charge": 0.42, "angle_from_the_leaving_atom": 110}, {"atoms": "Ge2–H13", "group": "H", "length_ang": 1.552, "bond_order": 0.95, "charge": -0.1, "angle_from_the_leaving_atom": 119}, {"atoms": "Ge2–H14", "group": "H", "length_ang": 1.553, "bond_order": 0.96, "charge": -0.09, "angle_from_the_leaving_atom": 109}]}, {"point": "saddle 2", "what": "Between the two ends of its descents, Ge2–Si3 breaks.", "unstable_mode_per_cm": "66i", "that_mode_mostly_changes": ["Ge2–Si3"], "free_energy_at_25_C_kJ_per_mol": {"ωB97M-V": 77.2, "PBE0-D3(BJ)": 78.9, "r²SCAN-D4": 65.7, "LC-ωPBE-D3(BJ)": 100.1, "ωB97M-V in C-PCM": 81.6}, "energy_without_thermal_terms_by_ωB97M-V_kJ_per_mol": 15.2, "centre": "Ge2", "centre's_charge": -0.33, "centre's_neighbours": [{"atoms": "Ge2–Si3", "group": "SiH₃(O), which leaves", "length_ang": 2.953, "bond_order": 0.31, "charge": 0.87}, {"atoms": "Ge2–Si1", "group": "SiH₃", "length_ang": 2.427, "bond_order": 1.02, "charge": 0.36, "angle_from_the_leaving_atom": 146}, {"atoms": "Ge2–H13", "group": "H", "length_ang": 1.589, "bond_order": 0.95, "charge": -0.14, "angle_from_the_leaving_atom": 108}, {"atoms": "Ge2–H14", "group": "H", "length_ang": 1.588, "bond_order": 0.95, "charge": -0.13, "angle_from_the_leaving_atom": 101}]}, {"point": "intermediate 2", "what": "an intermediate with the bond broken and nothing in its place", "molecules": "SiH₄O₂ + GeSiH₅⁻ + NH₄⁺ + 3 H₂O", "free_energy_at_25_C_kJ_per_mol": {"ωB97M-V": 52.1, "PBE0-D3(BJ)": 59.0, "r²SCAN-D4": 51.8, "LC-ωPBE-D3(BJ)": 74.8, "ωB97M-V in C-PCM": 54.5}, "energy_without_thermal_terms_by_ωB97M-V_kJ_per_mol": -7.8, "centre": "Ge2", "centre's_charge": -0.41, "centre's_neighbours": [{"atoms": "Ge2–Si3", "group": "SiH₃(O), which leaves", "length_ang": 4.424, "bond_order": 0, "charge": 1.01}, {"atoms": "Ge2–Si1", "group": "SiH₃", "length_ang": 2.426, "bond_order": 1.04, "charge": 0.35, "angle_from_the_leaving_atom": 77}, {"atoms": "Ge2–H13", "group": "H", "length_ang": 1.589, "bond_order": 0.96, "charge": -0.13, "angle_from_the_leaving_atom": 120}, {"atoms": "Ge2–H14", "group": "H", "length_ang": 1.598, "bond_order": 0.93, "charge": -0.14, "angle_from_the_leaving_atom": 144}]}, {"point": "saddle 3", "what": "Between the two ends of its descents, Ge2–O5 forms, O4–O5 breaks, H19 moves from N6 to O8 and H25 moves from O8 to O4.", "unstable_mode_per_cm": "30i", "that_mode_mostly_changes": ["Ge2–O5"], "free_energy_at_25_C_kJ_per_mol": {"ωB97M-V": 78.0, "PBE0-D3(BJ)": 85.0, "r²SCAN-D4": 76.4, "LC-ωPBE-D3(BJ)": 102.9, "ωB97M-V in C-PCM": 85.1}, "energy_without_thermal_terms_by_ωB97M-V_kJ_per_mol": 20.6, "centre": "Ge2", "centre's_charge": -0.42, "centre's_neighbours": [{"atoms": "Ge2–Si3", "group": "SiH₃(O), which leaves", "length_ang": 3.334, "bond_order": 0.13, "charge": 0.95}, {"atoms": "Ge2–Si1", "group": "SiH₃", "length_ang": 2.434, "bond_order": 1.03, "charge": 0.35, "angle_from_the_leaving_atom": 155}, {"atoms": "Ge2–O5", "group": "O(O)(Si)", "length_ang": 3.269, "bond_order": 0, "charge": -0.53, "hydrogen_bonds_accepted": 1, "angle_from_the_leaving_atom": 30}, {"atoms": "Ge2–H13", "group": "H", "length_ang": 1.595, "bond_order": 0.95, "charge": -0.14, "angle_from_the_leaving_atom": 99}, {"atoms": "Ge2–H14", "group": "H", "length_ang": 1.596, "bond_order": 0.95, "charge": -0.14, "angle_from_the_leaving_atom": 102}], "other_changing_bonds": [{"atoms": "O4–O5", "length_ang": 1.476, "bond_order": 0.97}]}, {"point": "the products' complex", "molecules": "GeSiH₆O + SiH₃O⁻ + NH₄⁺ + 3 H₂O", "free_energy_at_25_C_kJ_per_mol": {"ωB97M-V": -388.3, "PBE0-D3(BJ)": -374.7, "r²SCAN-D4": -388.4, "LC-ωPBE-D3(BJ)": -385.5, "ωB97M-V in C-PCM": -380.4}, "energy_without_thermal_terms_by_ωB97M-V_kJ_per_mol": -453.3, "centre": "Ge2", "centre's_charge": 0.65, "centre's_neighbours": [{"atoms": "Ge2–Si3", "group": "SiH₃(O), which leaves", "length_ang": 4.423, "bond_order": 0, "charge": 1.0}, {"atoms": "Ge2–Si1", "group": "SiH₃", "length_ang": 2.396, "bond_order": 0.97, "charge": 0.41}, {"atoms": "Ge2–O5", "group": "OH", "length_ang": 1.828, "bond_order": 0.73, "charge": -0.84, "hydrogen_bonds_accepted": 2}, {"atoms": "Ge2–H13", "group": "H", "length_ang": 1.544, "bond_order": 0.93, "charge": -0.1}, {"atoms": "Ge2–H14", "group": "H", "length_ang": 1.539, "bond_order": 0.95, "charge": -0.09}]}], "barrier": {"at_25_C_kJ_per_mol": {"ωB97M-V": 78.0, "PBE0-D3(BJ)": 85.0, "r²SCAN-D4": 76.4, "LC-ωPBE-D3(BJ)": 102.9, "ωB97M-V in C-PCM": 85.1}, "range_over_the_methods_kJ_per_mol": 26.5, "that_range_as_percent_of_ωB97M-V's_barrier": 34, "by_ωB97M-V_it_runs": "from the separate reactants to saddle 3", "its_parts_by_ωB97M-V_kJ_per_mol": {"energy_in_a_vacuum": 45.7, "the_continuum": -25.1, "zero_point_energy": 6.2, "thermal_enthalpy": 1.7, "minus_T_times_entropy": 49.5}, "the_same_rise_by_the_structures'_B3LYP-D4_kJ_per_mol": 92.8}, "rates": [{"celsius": 25, "barrier_by_ωB97M-V_kJ_per_mol": 78.0, "log10_of_the_rate_per_second_with_1_mol_per_L_of_etchant_with_its_parts_together": {"ωB97M-V": -0.9, "PBE0-D3(BJ)": -2.1, "r²SCAN-D4": -0.6, "LC-ωPBE-D3(BJ)": -5.2, "ωB97M-V in C-PCM": -2.1}}, {"celsius": 80, "barrier_by_ωB97M-V_kJ_per_mol": 87.4, "log10_of_the_rate_per_second_with_1_mol_per_L_of_etchant_with_its_parts_together": {"ωB97M-V": -0.1, "PBE0-D3(BJ)": -1.1, "r²SCAN-D4": 0.2, "LC-ωPBE-D3(BJ)": -3.7, "ωB97M-V in C-PCM": -1.1}}], "another_path": {"mechanism": "oxidation in several steps", "points": ["the reactants' complex", "saddle 1", "intermediate 1", {"point": "saddle 4", "what": "Between the two ends of its descents, Ge2–O4 forms, Ge2–Si3 breaks, O4–O5 breaks, H21 moves from N6 to O9 and H27 moves from O9 to O5.", "unstable_mode_per_cm": "328i", "that_mode_mostly_changes": ["O4–O5", "Ge2–O4"], "free_energy_at_25_C_kJ_per_mol": {"ωB97M-V": 80.3, "PBE0-D3(BJ)": 72.4, "r²SCAN-D4": 46.7, "LC-ωPBE-D3(BJ)": 104.1, "ωB97M-V in C-PCM": 83.8}, "energy_without_thermal_terms_by_ωB97M-V_kJ_per_mol": 20.4, "centre": "Ge2", "centre's_charge": -0.12, "centre's_neighbours": [{"atoms": "Ge2–Si3", "group": "SiH₃(O), which leaves", "length_ang": 2.648, "bond_order": 0.53, "charge": 0.78}, {"atoms": "Ge2–Si1", "group": "SiH₃", "length_ang": 2.402, "bond_order": 1.01, "charge": 0.38, "angle_from_the_leaving_atom": 122}, {"atoms": "Ge2–O4", "group": "O(O)(Si)", "length_ang": 2.69, "bond_order": 0.14, "charge": -0.56, "hydrogen_bonds_accepted": 1, "angle_from_the_leaving_atom": 38}, {"atoms": "Ge2–H13", "group": "H", "length_ang": 1.569, "bond_order": 0.95, "charge": -0.12, "angle_from_the_leaving_atom": 118}, {"atoms": "Ge2–H14", "group": "H", "length_ang": 1.573, "bond_order": 0.94, "charge": -0.12, "angle_from_the_leaving_atom": 104}], "other_changing_bonds": [{"atoms": "O4–O5", "length_ang": 1.582, "bond_order": 0.86}]}, "the products' complex"], "barrier_at_25_C_kJ_per_mol": {"ωB97M-V": 80.3, "PBE0-D3(BJ)": 72.4, "r²SCAN-D4": 52.9, "LC-ωPBE-D3(BJ)": 104.1, "ωB97M-V in C-PCM": 83.8}}, "net_reaction": {"about": "That bond's reaction with the neutral reagent, between separate molecules in the continuum with no explicit water, each at 1 mol/L but for water, which is pure. The path's own products may differ from these, as by taking up water. Against eight measured equilibria, ωB97M-V's net reactions are 28 kJ/mol (109%) too favourable for the four in which HF replaces a borate's OH, and 6 (47%) off on average for the rest.", "smiles": "OO + [SiH3][GeH2][SiH3] >> O + [SiH3][O][GeH2][SiH3]", "free_energy_at_25_C_kJ_per_mol": {"ωB97M-V": -418.4, "PBE0-D3(BJ)": -397.1, "r²SCAN-D4": -407.7, "LC-ωPBE-D3(BJ)": -411.7, "CCSD(T)": -424.4, "ωB97M-V in C-PCM": -416.4}, "energy_without_thermal_terms_by_ωB97M-V_kJ_per_mol": -433.1}, "starts_in_the_search": 8207, "doubts": ["Some of these results are doubtful; see the notes after them."], "series": ["Ge–SiH₃, with H or SiH₃ on the centre, in which what changes is the number of SiH₃ groups on the centre", "Ge(SiH₃)–SiH₃, with H or OH on the centre, in which what changes is the number of OH groups on the centre", "Ge(SiH₃)–SiH₃, with H or F on the centre, in which what changes is the number of F groups on the centre", "MH₂ with two M′H₃ groups, one of which leaves, in which what changes is the elements M and M′", "GeH₂(SiH₃)–SiH₃ with each etchant"], "structures_ang": {"the separate cluster": ["Si -1.481 -1.152 -0.720", "Ge -0.502 0.791 0.270", "Si 1.864 0.550 0.514", "H -1.223 -2.344 0.131", "H -2.951 -0.991 -0.875", "H -0.888 -1.396 -2.061", "H -0.806 2.025 -0.609", "H -1.141 1.042 1.655", "H 2.465 1.764 1.126", "H 2.170 -0.618 1.382", "H 2.494 0.328 -0.813"], "the reactants' complex": ["Si -2.656 -0.349 -1.059", "Ge -1.026 1.239 -1.791", "Si 0.308 0.369 -3.576", "O 0.565 -1.545 3.120", "O -0.313 -1.470 1.977", "N -1.311 0.967 2.251", "O 1.123 -1.919 -0.297", "O 2.533 0.184 2.479", "O 2.569 0.375 -0.253", "H -3.545 -0.709 -2.195", "H -3.494 0.207 0.036", "H -1.994 -1.585 -0.571", "H -0.125 1.656 -0.609", "H -1.747 2.515 -2.281", "H 1.451 1.270 -3.878", "H 0.841 -0.972 -3.221", "H -0.523 0.233 -4.801", "H 1.323 -0.946 2.867", "H -0.736 -0.528 2.068", "H -0.935 1.591 1.533", "H -2.330 1.024 2.188", "H -1.047 1.362 3.157", "H 0.561 -1.772 0.505", "H 0.498 -2.035 -1.028", "H 3.411 -0.119 2.758", "H 2.598 0.292 1.495", "H 1.979 1.107 -0.491", "H 2.021 -0.441 -0.381"], "saddle 1": ["Si -3.629 -0.472 1.079", "Ge -1.458 -1.333 1.594", "Si -0.142 0.343 2.684", "O 1.081 2.020 0.305", "O 0.323 0.783 0.425", "N 2.135 -1.021 -0.275", "O 1.415 -0.494 -3.013", "O 2.640 1.879 -2.039", "O -0.864 0.475 -1.920", "H -4.492 -1.481 0.405", "H -3.518 0.710 0.183", "H -4.320 -0.039 2.324", "H -0.827 -1.868 0.289", "H -1.648 -2.561 2.521", "H -0.482 0.045 4.134", "H -0.614 1.746 2.572", "H 1.333 0.178 2.702", "H 0.391 2.704 0.331", "H 1.946 -1.932 0.152", "H 1.411 -0.288 0.064", "H 2.051 -1.091 -1.304", "H 3.085 -0.727 -0.029", "H 1.338 -0.832 -3.917", "H 0.504 -0.204 -2.740", "H 2.292 1.081 -2.486", "H 2.082 1.962 -1.235", "H -0.465 0.596 -1.003", "H -1.568 -0.180 -1.803"], "intermediate 1": ["Si -3.294 -0.952 -0.758", "Ge -1.703 -1.141 1.021", "Si -1.129 1.070 1.831", "O 1.479 1.861 1.034", "O 0.546 0.747 0.897", "N 2.251 -1.358 1.079", "O 2.124 -1.912 -1.705", "O 1.197 2.991 -1.480", "O 0.500 0.319 -1.771", "H -3.914 -2.251 -1.141", "H -2.630 -0.400 -1.973", "H -4.395 -0.019 -0.391", "H -0.579 -2.075 0.500", "H -2.406 -1.929 2.159", "H -2.526 1.177 2.506", "H -1.315 2.280 0.972", "H -0.353 1.271 3.094", "H 1.363 2.348 0.179", "H 3.167 -1.061 1.428", "H 1.563 -0.549 1.110", "H 1.907 -2.133 1.655", "H 2.331 -1.666 0.084", "H 2.920 -1.752 -2.235", "H 1.551 -1.120 -1.854", "H 0.432 3.580 -1.565", "H 0.887 2.119 -1.815", "H -0.401 0.134 -2.081", "H 0.427 0.419 -0.782"], "saddle 2": ["Si -2.077 -2.397 -0.382", "Ge -1.824 -0.645 1.279", "Si -0.822 2.082 1.807", "O 1.742 2.082 0.961", "O 0.500 1.261 1.054", "N 1.771 -1.221 0.833", "O 1.628 -1.402 -1.972", "O 1.458 2.691 -1.660", "O -0.288 0.572 -1.775", "H -2.656 -1.879 -1.660", "H -2.936 -3.567 -0.013", "H -0.757 -2.988 -0.760", "H -1.346 -1.573 2.476", "H -3.346 -0.504 1.712", "H -1.947 2.494 0.934", "H -0.123 3.367 2.124", "H -1.286 1.603 3.134", "H 0.819 1.965 -1.851", "H 2.728 -1.134 1.189", "H 1.240 -0.342 1.022", "H 1.309 -2.010 1.297", "H 1.786 -1.380 -0.204", "H 1.236 -2.244 -2.248", "H 0.893 -0.748 -2.028", "H 2.241 2.488 -2.193", "H 1.712 2.341 -0.002", "H -1.134 0.561 -2.250", "H -0.519 0.526 -0.825"], "intermediate 2": ["Si -1.541 -2.176 1.917", "Ge -0.112 -2.693 0.026", "Si 2.244 0.280 2.303", "O 1.918 -0.220 -0.183", "O 1.321 0.536 0.904", "N -1.277 1.388 0.035", "O -1.596 -0.282 -2.261", "O -0.202 3.358 -1.734", "O 0.906 0.949 -2.515", "H -0.749 -2.035 3.180", "H -2.213 -0.849 1.746", "H -2.653 -3.116 2.275", "H 0.068 -4.242 0.330", "H -1.299 -2.869 -1.030", "H 3.625 0.760 2.076", "H 2.243 -1.155 2.656", "H 1.526 1.102 3.301", "H 1.337 -1.077 -0.192", "H -2.021 1.534 0.724", "H -1.575 0.706 -0.695", "H -0.423 1.027 0.498", "H -1.030 2.276 -0.447", "H -1.453 -1.199 -1.968", "H -0.701 0.046 -2.505", "H 0.302 2.590 -2.095", "H 0.471 3.954 -1.373", "H 1.354 0.565 -1.725", "H 1.531 0.844 -3.248"], "saddle 3": ["Si -2.045 -2.822 -0.247", "Ge -2.176 -0.444 0.256", "Si -0.925 2.537 1.072", "O 1.327 2.698 -0.273", "O 0.168 1.816 -0.040", "N 1.255 -0.927 1.032", "O 1.659 -1.757 -1.651", "O 3.054 1.244 1.381", "O 0.088 0.355 -2.444", "H -1.482 -3.604 0.902", "H -1.098 -3.092 -1.376", "H -3.294 -3.562 -0.621", "H -2.928 -0.046 -1.093", "H -3.489 -0.515 1.161", "H -2.288 2.650 0.514", "H -0.375 3.905 1.243", "H -0.900 1.859 2.384", "H 1.436 2.610 -1.239", "H 1.916 -0.152 1.261", "H 0.281 -0.565 0.995", "H 1.320 -1.669 1.736", "H 1.482 -1.312 0.086", "H 1.081 -1.039 -2.012", "H 1.151 -2.572 -1.790", "H 2.568 1.857 0.788", "H 3.050 1.678 2.248", "H -0.802 0.059 -2.689", "H -0.035 0.812 -1.584"], "the products' complex": ["Si -0.823 -2.998 -0.990", "Ge 1.316 -2.345 -0.129", "Si -1.773 -0.090 2.091", "O -0.947 0.477 0.824", "O 1.325 -0.523 0.020", "N 0.367 2.791 0.665", "O 2.957 1.555 0.540", "O -1.932 0.898 -1.585", "O 0.753 0.744 -2.428", "H -1.886 -2.691 -0.001", "H -0.828 -4.458 -1.268", "H -1.101 -2.261 -2.248", "H 1.616 -2.925 1.270", "H 2.490 -2.637 -1.082", "H -1.156 -1.326 2.663", "H -1.848 0.902 3.210", "H -3.183 -0.442 1.743", "H 0.227 3.418 1.463", "H -0.226 1.900 0.774", "H 0.106 3.283 -0.195", "H 0.445 -0.171 0.376", "H 1.369 2.506 0.611", "H 2.473 0.713 0.333", "H 3.464 1.758 -0.261", "H -1.627 0.694 -0.649", "H -2.435 0.119 -1.864", "H -0.212 0.827 -2.262", "H 1.069 0.282 -1.620"], "saddle 4": ["Si 2.803 1.019 -0.955", "Ge 2.395 -0.804 0.555", "Si 0.796 -0.564 2.651", "O -0.062 0.041 1.253", "O -1.483 0.671 1.544", "N -1.192 0.690 -2.584", "O -0.848 -1.524 -0.879", "O -3.044 -1.492 0.790", "O -1.473 2.481 -0.470", "H 1.628 1.238 -1.846", "H 3.004 2.296 -0.207", "H 3.988 0.875 -1.853", "H 2.176 -2.028 -0.401", "H 3.806 -1.125 1.172", "H 1.850 0.271 3.310", "H 1.080 -2.007 2.957", "H -0.364 -0.346 3.597", "H -2.031 0.648 -3.172", "H -2.072 -0.100 1.338", "H -1.052 -0.220 -2.089", "H -1.298 1.440 -1.853", "H -0.377 0.893 -3.172", "H -0.436 -1.017 -0.138", "H -0.219 -2.233 -1.083", "H -2.359 -1.754 0.135", "H -3.054 -2.207 1.445", "H -1.483 1.840 0.290", "H -0.678 3.019 -0.336"]}, "notes_on_the_results": {"doubts": ["For saddle 3: the surface is so flat that the vibrations don't confirm it as a saddle."]}, "run_times": ["search by a learned potential (OrbMol-v2) plus a model of solvation (28 atoms): 982 s on 32 vCPUs (AMD EPYC).", "convergence of saddles, with the descents to their ends, by B3LYP-D4 in C-PCM water, in PySCF, 4 runs (28 atoms): 524 to 1,320 s each on 8 vCPUs (AMD EPYC, Intel Xeon).", "relaxation of the lowest candidates by B3LYP-D4 in C-PCM water, in PySCF, 4 runs (28 atoms): 474 to 566 s each on 8 vCPUs (Intel Xeon).", "vibrations by B3LYP-D4 in C-PCM water, in PySCF, 9 runs (17 to 28 atoms): 131 to 1,180 s each on 16 vCPUs (AMD EPYC, Intel Xeon).", "def2-TZVPD single points in PySCF, in four functionals in SMD water, and in ωB97M-V also in C-PCM and a vacuum, 13 runs (3 to 28 atoms): 18 to 1,185 s each on 4 vCPUs (AMD EPYC, Intel Xeon).", "search by a learned potential (OrbMol-v2) plus a model of solvation, 3 runs (11 to 17 atoms): 19 to 508 s each on 16 vCPUs (AMD EPYC).", "relaxation of the lowest candidates by B3LYP-D4 in C-PCM water, in PySCF, 5 runs (3 to 17 atoms): 17 to 174 s each on 4 vCPUs (AMD EPYC).", "vibrations by B3LYP-D4 in C-PCM water, in PySCF, 4 runs (3 to 12 atoms): 7 to 196 s each on 4 vCPUs (AMD EPYC).", "search by a learned potential (OrbMol-v2) plus a model of solvation, 2 runs (3 to 4 atoms): 10 to 60 s each on 4 vCPUs (AMD EPYC)."]}